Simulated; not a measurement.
{"formula": "BiRu2O6", "space_group": "P-31m", "property": "Mössbauer parameters", "of": {"nucleus": "99Ru"}, "method": {"name": "r²SCAN", "program": "dft", "known_error": "In our tests its isomer shifts missed 11 measured ones by 0.06 mm/s on average, of a range of 1.9."}, "notes": ["The parameters are for atoms at rest. Velocities are for the γ ray of 89.4 keV. The coupling is eQVzz, for the excited level's tabulated quadrupole moment Q of +231 mb (Stone, IAEA, INDC(NDS)-0833, 2021).", "The hyperfine field rests on the calculated magnetic order, leaves out its orbital and dipolar parts, which can be as large, and isn't given as a value. In our tests on two oxides, with parallel spins, it was 0.9 and 2.9 times the measured one.", "The isomer shift is against Ru metal, from the density at the nucleus by a straight line that is fitted to the measured shifts of 11 sites. Four of those are complex ions, which we calculated in salts of our own choice. We haven't compared this nucleus's calculated couplings with measured ones.", "Spin–orbit coupling is left out, which can move the gradients at and beside Bi. In our tests it moved some heavy elements' by next to nothing, and Bi's in Bi₂Se₃ by over half.", "The gradients are those of the magnetic state, whose order, uneven filling of the orbitals or slight distortion can give a site a gradient or an asymmetry that the structure's symmetry forbids.", "The gradient at Ru depends on how its open d shell is filled, which spin–orbit coupling, left out here, can change. In our tests on four salts of Fe with nearly degenerate d orbitals, the splittings were mostly 1.6 to 3 times too large.", "The remaining notes are on the crystal's structure and ground state.", "The ground state's two gaps alone don't show whether spin–orbit coupling has inverted the bands.", "The magnetic orders were compared without spin–orbit coupling, which is strong on Ru, and can change which is lowest.", "r²SCAN can choose the wrong magnetic order, or give one to a crystal that really has none."], "caution": "The crystal's structure or ground state is in some doubt; see the notes after the results.", "structure": {"cell": {"a": 5.198, "c": 4.924}, "sites": [["Bi", "1a", 0, 0, 0], ["Ru", "2d", "1/3", "2/3", 0.5], ["O", "6k", 0.3643, 0, 0.2838]], "relaxed_in": "r²SCAN", "starting_structure": "a calculated one from the Alexandria database"}, "values": {"sites": {"Ru": {"isomer_shift_mm_per_s": -0.15, "quadrupole_coupling_mm_per_s": 0.2, "Vzz_1e21_V_per_m2": 2.61, "asymmetry": 0, "Vzz_axis": "along c", "contact_hyperfine_field_T": null}}}, "ground_state": {"method": "r²SCAN", "program": "dft", "energy_above_hull_meV_per_atom": 28, "magnetic_order": "antiferromagnetic"}, "notes_on_the_results": {"notes": ["At Ru the calculation gives a contact hyperfine field of size 28.3 T.", "By Löwdin's projections, Ru's d orbitals hold 6.11 electrons, and dxy + dx²−y² − (dxz + dyz)/2 − dz² is 0.00, with z along the axis of Vzz. These counts move charge from anions to cations, so they compare only between sites with like neighbours, and to about 0.03 electron. A positive imbalance makes Vzz more positive, but uneven p orbitals, which aren't counted, often outweigh it.", "The remaining notes are on the crystal's structure and ground state.", "Without a U, the gap in r²SCAN of a compound with moments on an open d shell can be several times too narrow."]}, "run_times": {"this_property": ["r²SCAN single point with electric field gradients (18 atoms, 500 k-points, spin-polarised): 26 s on 16 vCPUs (AMD EPYC).", "r²SCAN single point (18 atoms, 500 k-points, spin-polarised): 30 s on 16 vCPUs (AMD EPYC).", "Together these used 15 vCPU-minutes."]}}